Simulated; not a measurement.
{"formula": "HfI2Cl2", "space_group": "P2/c", "property": "electric field gradients and quadrupole couplings", "method": {"name": "r²SCAN+rVV10", "program": "dft", "known_error": "In our tests on 74 crystals, 83 quadrupole couplings of various elements lay typically 10% from the measured ones, and within 25% four times in five, though small ones can be far off."}, "notes": ["The gradients are for atoms at rest. Vzz is the tensor's principal value of largest size. A coupling is the size of eQVzz/h, for the isotope's tabulated quadrupole moment Q (Stone, IAEA, INDC(NDS)-0833, 2021).", "Spin–orbit coupling is left out, which can move the gradients at and beside Hf and I. In our tests it moved some heavy elements' by next to nothing, and Bi's in Bi₂Se₃ by over half.", "The remaining notes are on the crystal's structure and ground state.", "The gap of a halide in r²SCAN+rVV10 is typically 25 to 35% too narrow, by our tests.", "With spin–orbit coupling a gap in r²SCAN+rVV10 is usually too narrow, so it needn't be nearer the real one than the gap without."], "structure": {"cell": {"a": 6.397, "b": 8.809, "c": 6.176, "beta": 98.53}, "sites": [["Hf", "2e", 0, 0.1385, 0.25], ["I", "4g", 0.2685, 0.3403, 0.4663], ["Cl", "4g", 0.218, 0.0859, 0.9594]], "relaxed_in": "r²SCAN+rVV10", "starting_structure": "a calculated one, made by putting other elements into a structure from the Materials Project or the Crystallography Open Database and relaxing it with the learned potential PET-OMat"}, "values": {"sites": {"Hf": {"Vzz_1e21_V_per_m2": 3.16, "asymmetry": 0.65, "isotope": "177Hf", "quadrupole_coupling_size_MHz": 257, "highest_NQR_line_MHz": 52.6}, "I": {"Vzz_1e21_V_per_m2": 18.3, "asymmetry": 0.51, "isotope": "127I", "quadrupole_coupling_size_MHz": 304, "highest_NQR_line_MHz": 87.2}, "Cl": {"Vzz_1e21_V_per_m2": -7.15, "asymmetry": 0.66, "Vzz_axis": "at 88° to its shortest bond (to Hf)", "isotope": "35Cl", "quadrupole_coupling_size_MHz": 14.1, "highest_NQR_line_MHz": 7.55}}}, "ground_state": {"method": "r²SCAN+rVV10", "program": "dft", "energy_above_hull_meV_per_atom": 6, "magnetic_order": "none"}, "notes_on_the_results": {"notes": ["By Löwdin's projections, Cl's p orbital along the axis of Vzz holds 1.86 electrons, and the two across it 1.75 each on average. These counts move charge from anions to cations, so they compare only between sites with like neighbours, and to about 0.03 electron. In our tests an imbalance of under 0.2 electron followed the gradient poorly."]}, "run_times": {"this_property": ["r²SCAN+rVV10 single point with electric field gradients (10 atoms, 108 k-points): 35 s on 4 vCPUs (Intel Xeon).", "r²SCAN+rVV10 single point (10 atoms, 108 k-points): 30 s on 4 vCPUs (Intel Xeon).", "Together these used 4.3 vCPU-minutes."]}}